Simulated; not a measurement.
{"series": "the step H in the O vacancy → the vacancy + H on a nearby anion, in a cell of charge +1, at the O vacancy of bixbyite In₂O₃ in a stack of amorphous Al₂O₃ on bixbyite In₂O₃(001), by its depth at interface 1, bixbyite In₂O₃(001) under amorphous Al₂O₃", "what_changes": "its depth, and with it the local bonds and strain, which differ from site to site", "about": "These values are gathered from the members' own records, and the series may have further members that aren't given here. A pair of members is compared in the methods that have both. The methods disagree on it if two put it in opposite orders, each by more than any stated margin, and it's otherwise too close to tell if one is within that margin. Signs are counted likewise. A percentage is null where the mean size is within the margin. Agreement between methods doesn't show that they're right.", "quantities": [{"quantity": "the barrier from the start, in eV", "methods_and_checks": ["Plane-wave PAW DFT, with waves that fade out about a cutoff of 510 eV and end at 561, the one k-point (¼, ¼, ¼) and 0.01 eV of Gaussian smearing. A learned potential proposed each route, and r²SCAN and HSE06 each relaxed its ends and its elastic band, unless a member's note says otherwise. The other hybrids are single points on HSE06's path, and the other functionals on r²SCAN's. Each member has its own lowest route, so the partner atoms can differ, as well as what the series changes. A route has a start and an end. Each is this route's own local minimum, with the reactants or the products side by side, and their lowest form can lie well under it. Against 10 measured activation energies of H₂'s reaction with dangling bonds and of the H's loss, with zero-point terms, HSE06 was 0.35 eV off on average (16% of their size). That missed our marks, but beat predicting no change between like cases. The others' mean misses were: HISS 0.36 eV (17%), r²SCAN 0.39 eV (18%). At the Si and Ge of a channel, its barriers counted from H₂ in the gas were on average 0.33 eV too low (21%), and its energies to free an H atom 0.48 eV too high (18%). Some of the measured barriers count from H₂ dissolved in the oxide, which could move that first error by 0.1 eV (6%) either way. Those are all in Si, SiGe, SiC or SiO₂, and no other material's, passivant's or step's energy was checked. On amorphous Al₂O₃ on bixbyite In₂O₃(001): The disorder of so small a cell leaves a built-in field of about 0.5 V/nm in the film, in HSE06, which shifts its levels with depth."], "members": [{"member": "at a depth of 0.0 Å (O172, which was bonded to two In and one Al)", "note": "In r²SCAN another route's end, with the products placed otherwise, lies 0.55 eV under this one's, so the barrier from there is that much higher.", "HSE06": 1.94, "HISS": 2.17, "r²SCAN": 1.93}, {"member": "at a depth of 2.4 Å (O100, which was bonded to four In)", "note": "In r²SCAN another route's end, with the products placed otherwise, lies 0.19 eV under this one's, so the barrier from there is that much higher.", "HSE06": 1.71, "HISS": 2.0, "r²SCAN": 1.68}, {"member": "at a depth of 4.7 Å (O83, which was bonded to four In)", "HSE06": 1.61, "HISS": 1.88, "r²SCAN": 1.58}, {"member": "at a depth of 7.3 Å (O53, which was bonded to four In)", "HSE06": 1.67, "HISS": 1.95, "r²SCAN": 1.64}], "agreement": {"margin": 0.05, "all methods": {"on_each_member's_sign": {"agree": 4, "disagree": 0}, "on_each_pair's_order": {"agree": 5, "disagree": 0, "too_close_to_tell": 1}}, "HISS against HSE06": {"on_each_member's_sign": {"agree": 4, "disagree": 0}, "on_each_pair's_order": {"agree": 5, "disagree": 0, "too_close_to_tell": 1}, "mean_difference": 0.267, "mean_absolute_difference_as_percent_of_the_mean_size": 15.4, "mean_absolute_difference_in_changes_between_members_as_percent_of_their_mean_size": 18.4}, "r²SCAN against HSE06": {"on_each_member's_sign": {"agree": 4, "disagree": 0}, "on_each_pair's_order": {"agree": 5, "disagree": 0, "too_close_to_tell": 1}, "mean_difference": -0.025, "mean_absolute_difference_as_percent_of_the_mean_size": 1.4, "mean_absolute_difference_in_changes_between_members_as_percent_of_their_mean_size": 5.8}}}, {"quantity": "the reverse barrier, in eV", "methods_and_checks": ["Plane-wave PAW DFT, with waves that fade out about a cutoff of 510 eV and end at 561, the one k-point (¼, ¼, ¼) and 0.01 eV of Gaussian smearing. A learned potential proposed each route, and r²SCAN and HSE06 each relaxed its ends and its elastic band, unless a member's note says otherwise. The other hybrids are single points on HSE06's path, and the other functionals on r²SCAN's. Each member has its own lowest route, so the partner atoms can differ, as well as what the series changes. A route has a start and an end. Each is this route's own local minimum, with the reactants or the products side by side, and their lowest form can lie well under it. Against 10 measured activation energies of H₂'s reaction with dangling bonds and of the H's loss, with zero-point terms, HSE06 was 0.35 eV off on average (16% of their size). That missed our marks, but beat predicting no change between like cases. The others' mean misses were: HISS 0.36 eV (17%), r²SCAN 0.39 eV (18%). At the Si and Ge of a channel, its barriers counted from H₂ in the gas were on average 0.33 eV too low (21%), and its energies to free an H atom 0.48 eV too high (18%). Some of the measured barriers count from H₂ dissolved in the oxide, which could move that first error by 0.1 eV (6%) either way. Those are all in Si, SiGe, SiC or SiO₂, and no other material's, passivant's or step's energy was checked. On amorphous Al₂O₃ on bixbyite In₂O₃(001): The disorder of so small a cell leaves a built-in field of about 0.5 V/nm in the film, in HSE06, which shifts its levels with depth."], "members": [{"member": "at a depth of 0.0 Å (O172, which was bonded to two In and one Al)", "note": "In r²SCAN another route's end, with the products placed otherwise, lies 0.55 eV under this one's, so the barrier from there is that much higher.", "HSE06": 1.19, "HISS": 1.33, "r²SCAN": 1.04}, {"member": "at a depth of 2.4 Å (O100, which was bonded to four In)", "note": "In r²SCAN another route's end, with the products placed otherwise, lies 0.19 eV under this one's, so the barrier from there is that much higher.", "HSE06": 0.81, "HISS": 0.91, "r²SCAN": 0.7}, {"member": "at a depth of 4.7 Å (O83, which was bonded to four In)", "HSE06": 0.91, "HISS": 0.92, "r²SCAN": 0.8}, {"member": "at a depth of 7.3 Å (O53, which was bonded to four In)", "HSE06": 0.8, "HISS": 0.8, "r²SCAN": 0.7}], "agreement": {"margin": 0.05, "all methods": {"on_each_member's_sign": {"agree": 4, "disagree": 0}, "on_each_pair's_order": {"agree": 4, "disagree": 0, "too_close_to_tell": 2}}, "HISS against HSE06": {"on_each_member's_sign": {"agree": 4, "disagree": 0}, "on_each_pair's_order": {"agree": 4, "disagree": 0, "too_close_to_tell": 2}, "mean_difference": 0.0625, "mean_absolute_difference_as_percent_of_the_mean_size": 6.7, "mean_absolute_difference_in_changes_between_members_as_percent_of_their_mean_size": 40.2}, "r²SCAN against HSE06": {"on_each_member's_sign": {"agree": 4, "disagree": 0}, "on_each_pair's_order": {"agree": 5, "disagree": 0, "too_close_to_tell": 1}, "mean_difference": -0.118, "mean_absolute_difference_as_percent_of_the_mean_size": 12.7, "mean_absolute_difference_in_changes_between_members_as_percent_of_their_mean_size": 11.8}}}, {"quantity": "the reaction energy, in eV", "methods_and_checks": ["Plane-wave PAW DFT, with waves that fade out about a cutoff of 510 eV and end at 561, the one k-point (¼, ¼, ¼) and 0.01 eV of Gaussian smearing. A learned potential proposed each route, and r²SCAN and HSE06 each relaxed its ends and its elastic band, unless a member's note says otherwise. The other hybrids are single points on HSE06's path, and the other functionals on r²SCAN's. Each member has its own lowest route, so the partner atoms can differ, as well as what the series changes. A route has a start and an end. Each is this route's own local minimum, with the reactants or the products side by side, and their lowest form can lie well under it. Against 10 measured activation energies of H₂'s reaction with dangling bonds and of the H's loss, with zero-point terms, HSE06 was 0.35 eV off on average (16% of their size). That missed our marks, but beat predicting no change between like cases. The others' mean misses were: HISS 0.36 eV (17%), r²SCAN 0.39 eV (18%). At the Si and Ge of a channel, its barriers counted from H₂ in the gas were on average 0.33 eV too low (21%), and its energies to free an H atom 0.48 eV too high (18%). Some of the measured barriers count from H₂ dissolved in the oxide, which could move that first error by 0.1 eV (6%) either way. Those are all in Si, SiGe, SiC or SiO₂, and no other material's, passivant's or step's energy was checked. On amorphous Al₂O₃ on bixbyite In₂O₃(001): The disorder of so small a cell leaves a built-in field of about 0.5 V/nm in the film, in HSE06, which shifts its levels with depth."], "members": [{"member": "at a depth of 0.0 Å (O172, which was bonded to two In and one Al)", "note": "In r²SCAN another route's end, with the products placed otherwise, lies 0.55 eV under this one's, so the barrier from there is that much higher.", "HSE06": 0.75, "HISS": 0.85, "r²SCAN": 0.89}, {"member": "at a depth of 2.4 Å (O100, which was bonded to four In)", "note": "In r²SCAN another route's end, with the products placed otherwise, lies 0.19 eV under this one's, so the barrier from there is that much higher.", "HSE06": 0.91, "HISS": 1.09, "r²SCAN": 0.98}, {"member": "at a depth of 4.7 Å (O83, which was bonded to four In)", "HSE06": 0.7, "HISS": 0.97, "r²SCAN": 0.78}, {"member": "at a depth of 7.3 Å (O53, which was bonded to four In)", "HSE06": 0.87, "HISS": 1.15, "r²SCAN": 0.94}], "agreement": {"margin": 0.05, "all methods": {"on_each_member's_sign": {"agree": 4, "disagree": 0}, "on_each_pair's_order": {"agree": 3, "disagree": 1, "too_close_to_tell": 2}}, "HISS against HSE06": {"on_each_member's_sign": {"agree": 4, "disagree": 0}, "on_each_pair's_order": {"agree": 4, "disagree": 0, "too_close_to_tell": 2}, "mean_difference": 0.207, "mean_absolute_difference_as_percent_of_the_mean_size": 25.7, "mean_absolute_difference_in_changes_between_members_as_percent_of_their_mean_size": 84.0}, "r²SCAN against HSE06": {"on_each_member's_sign": {"agree": 4, "disagree": 0}, "on_each_pair's_order": {"agree": 3, "disagree": 0, "too_close_to_tell": 3}, "mean_difference": 0.09, "mean_absolute_difference_as_percent_of_the_mean_size": 11.1, "mean_absolute_difference_in_changes_between_members_as_percent_of_their_mean_size": 29.3}}}]}